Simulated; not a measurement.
{"formula": "Nb12IrPt3", "space_group": "Pmmm", "property": "electric field gradients and quadrupole couplings", "method": {"name": "r²SCAN", "program": "dft", "known_error": "These runs use's own PAW data, which differ from the ground state's."}, "notes": ["The gradients are for atoms at rest. Vzz is the tensor's principal value of largest size. A coupling is the size of eQVzz/h, for the isotope's tabulated quadrupole moment Q (Stone, IAEA, INDC(NDS)-0833, 2021). A site's number counts its element's sites in the structure's order.", "Spin–orbit coupling is left out, which can move the gradients at and beside Ir and Pt. In our tests it moved some heavy elements' by next to nothing, and Bi's in Bi₂Se₃ by over half."], "caution": "Some of these results are doubtful; see the notes after them.", "values": {"sites": {"Nb1": {"Vzz_1e21_V_per_m2": 8.16, "asymmetry": 0.3, "isotope": "93Nb", "quadrupole_coupling_size_MHz": 63.1, "highest_NQR_line_MHz": 10.4}, "Nb2": {"Vzz_1e21_V_per_m2": 8.25, "asymmetry": 0.04, "isotope": "93Nb", "quadrupole_coupling_size_MHz": 63.8, "highest_NQR_line_MHz": 10.6}, "Nb3": {"Vzz_1e21_V_per_m2": 8.84, "asymmetry": 0.33, "isotope": "93Nb", "quadrupole_coupling_size_MHz": 68.4, "highest_NQR_line_MHz": 11.3}, "Nb4": {"Vzz_1e21_V_per_m2": 7.94, "asymmetry": 0.03, "isotope": "93Nb", "quadrupole_coupling_size_MHz": 61.4, "highest_NQR_line_MHz": 10.2}, "Nb5": {"Vzz_1e21_V_per_m2": 8.35, "asymmetry": 0.17, "isotope": "93Nb", "quadrupole_coupling_size_MHz": 64.6, "highest_NQR_line_MHz": 10.7}, "Ir": {"Vzz_1e21_V_per_m2": 0.39, "asymmetry": 0.44, "Vzz_axis": "along a", "isotope": "191Ir", "quadrupole_coupling_size_MHz": 7.78, "highest_NQR_line_MHz": 4.02}, "Pt1": {"Vzz_1e21_V_per_m2": null}, "Pt2": {"Vzz_1e21_V_per_m2": 0.19, "asymmetry": 0.83}}}, "structure": {"cell": {"a": 5.168, "b": 5.163, "c": 10.329}, "sites": [["Nb", "2i", 0.2519, 0, 0], ["Nb", "2j", 0.2495, 0, 0.5], ["Nb", "2r", 0, 0.5, 0.1241], ["Nb", "2r", 0, 0.5, 0.3751], ["Nb", "4v", 0.5, 0.2512, 0.2479], ["Ir", "1f", 0.5, 0.5, 0], ["Pt", "1h", 0.5, 0.5, 0.5], ["Pt", "2q", 0, 0, 0.2506]], "relaxed_in": "r²SCAN", "starting_structure": "a guess, made by putting other elements into another crystal's structure, and relaxing or resizing it with learned potentials"}, "ground_state": {"method": "r²SCAN", "program": "dft", "energy_above_hull_meV_per_atom": 0, "magnetic_order": "none"}, "notes_on_the_results": {"notes": ["In 10²¹ V/m², Vzz comes out as +0.22 (asymmetry 0.45) at Pt1. That isn't given as a value, since it changes much with the k-points.", "At Ir, a coarser mesh of k-points changes the gradient by 13%.", "By Löwdin's projections in the DFT code, Ir's d orbitals hold 7.79 electrons, and dxy + dx²−y² − (dxz + dyz)/2 − dz² is 0.00, with z along the axis of Vzz. These counts move charge from anions to cations, so they compare only between sites with like neighbours, and to about 0.03 electron. A positive imbalance makes Vzz more positive, but uneven p orbitals, which aren't counted, often outweigh it.", "The gradient at Pt2 is what is left of large parts that cancel.", "The gradient at Ir is less sure than the known error says.", "At Nb1, Nb2, Nb3, Nb4, Nb5 and Pt2, a coarser mesh of k-points may change the gradient by up to a quarter, or by 0.04 × 10²¹ V/m² where it is small.", "We haven't compared a gradient at Pt2 with measurement, so the known error doesn't cover it.", "Where the asymmetry is near 1, Vzz's sign and axis say little."]}, "run_times": {"this_property": ["r²SCAN single point with electric field gradients (16 atoms, 648 k-points): 2.0 min on 4 vCPUs (Intel Xeon).", "r²SCAN single point with electric field gradients on a coarser k-mesh as a check (16 atoms, 320 k-points): 49 s on 4 vCPUs (Intel Xeon).", "r²SCAN single point (16 atoms, 320 k-points): 24 s on 16 vCPUs (AMD EPYC).", "Together these used 18 vCPU-minutes."]}}